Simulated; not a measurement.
{"formula": "KZn(O2)Cl3", "space_group": "P2_1/c", "property": "electric field gradients and quadrupole couplings", "method": {"name": "r²SCAN+rVV10", "program": "dft", "known_error": "In our tests on 74 crystals, none a known magnet or with a U, 83 quadrupole couplings lay typically 10% from the measured ones, but small ones can be far off, and in four salts with nearly degenerate d orbitals Fe's Mössbauer splittings were mostly 1.6 to 3 times too large."}, "notes": ["The gradients are for atoms at rest. Vzz is the tensor's principal value of largest size. A coupling is the size of eQVzz/h, for the isotope's tabulated quadrupole moment Q (Stone, IAEA, INDC(NDS)-0833, 2021). A site's number counts its element's sites in the structure's order.", "The gradients are those of the magnetic state, whose order, uneven filling of the orbitals or slight distortion can give a site a gradient or an asymmetry that the structure's symmetry forbids. Where it makes a site's atoms differ, the largest is given. An NQR line leaves out the hyperfine field of that order, which would split it.", "The remaining notes are on the crystal's structure and ground state.", "Where the moments lie on non-metals, the gap in r²SCAN+rVV10 can be far narrower than a hybrid functional's.", "r²SCAN+rVV10 can choose the wrong magnetic order, or give one to a crystal that really has none."], "caution": "Some of these results are doubtful; see the notes after them.", "structure": {"cell": {"a": 6.143, "b": 10.559, "c": 11.043, "beta": 99.45}, "sites": [["K", "4e", 0.0901, 0.1764, 0.3279], ["Zn", "4e", 0.4785, 0.6065, 0.889], ["Cl", "4e", 0.2016, 0.5908, 0.7365], ["Cl", "4e", 0.2634, 0.2525, 0.5947], ["Cl", "4e", 0.3611, 0.5978, 0.0827], ["O", "4e", 0.2441, 0.5853, 0.3976], ["O", "4e", 0.3312, 0.0147, 0.8833]], "relaxed_in": "r²SCAN+rVV10", "starting_structure": "a calculated one from the Alexandria database"}, "values": {"sites": {"K": {"Vzz_1e21_V_per_m2": 1.25, "asymmetry": 0.98, "isotope": "39K", "quadrupole_coupling_size_MHz": 1.83, "highest_NQR_line_MHz": 1.05}, "Zn": {"Vzz_1e21_V_per_m2": -6.47, "asymmetry": 0.77, "isotope": "67Zn", "quadrupole_coupling_size_MHz": 19.1, "highest_NQR_line_MHz": 5.25}, "Cl1": {"Vzz_1e21_V_per_m2": 12.5, "asymmetry": 0.14, "Vzz_axis": "towards a neighbouring Zn", "isotope": "35Cl", "quadrupole_coupling_size_MHz": 24.6, "highest_NQR_line_MHz": 12.4}, "Cl2": {"Vzz_1e21_V_per_m2": 12.3, "asymmetry": 0.19, "Vzz_axis": "towards a neighbouring Zn", "isotope": "35Cl", "quadrupole_coupling_size_MHz": 24.2, "highest_NQR_line_MHz": 12.2}, "Cl3": {"Vzz_1e21_V_per_m2": -8.09, "asymmetry": 0.22, "Vzz_axis": "at 88° to its shortest bond (to Zn)", "isotope": "35Cl", "quadrupole_coupling_size_MHz": 16.0, "highest_NQR_line_MHz": 8.06}, "O1": {"Vzz_1e21_V_per_m2": 14.6, "asymmetry": 0.03, "isotope": "17O", "quadrupole_coupling_size_MHz": 9.01, "highest_NQR_line_MHz": 2.7}, "O2": {"Vzz_1e21_V_per_m2": 14.4, "asymmetry": 0.04, "isotope": "17O", "quadrupole_coupling_size_MHz": 8.9, "highest_NQR_line_MHz": 2.67}}}, "ground_state": {"method": "r²SCAN+rVV10", "program": "dft", "energy_above_hull_meV_per_atom": 29, "magnetic_order": "ferromagnetic", "kind_of_order_is_decided_in_this_method": false}, "notes_on_the_results": {"notes": ["By Löwdin's projections, Cl1's p orbital along the axis of Vzz holds 1.79 electrons, and the two across it 1.96 each on average; Cl2's p orbital along the axis of Vzz holds 1.79 electrons, and the two across it 1.96 each on average; Cl3's p orbital along the axis of Vzz holds 1.96 electrons, and the two across it 1.86 each on average. These counts move charge from anions to cations, so they compare only between sites with like neighbours, and to about 0.03 electron. In our tests an imbalance of under 0.2 electron followed the gradient poorly.", "Where the asymmetry is near 1, Vzz's sign and axis say little.", "The remaining notes are on the crystal's structure and ground state.", "The magnetic order is undecided, since the lowest states are too close to rank with confidence.", "The gap depends on the order: in r²SCAN+rVV10 and on the same k-points, another state, with opposed spins and no net moment, has a gap that is 0.06 eV wider."]}, "run_times": {"this_property": ["r²SCAN+rVV10 single point with electric field gradients (28 atoms, 60 k-points, spin-polarised): 1.7 min on 16 vCPUs (Intel Xeon).", "r²SCAN+rVV10 single point (28 atoms, 60 k-points, spin-polarised): 92 s on 16 vCPUs (Intel Xeon).", "Together these used 52 vCPU-minutes."]}}